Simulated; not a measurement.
{"formula": "NbMnSi", "space_group": "P-62m", "property": "altermagnetism and spin splitting", "method": {"name": "r²SCAN", "program": "dft", "known_error": "Its classing of a given order agreed with a second analysis for all 137 antiferromagnets in our tests, so it is as sure as the calculated order and structure."}, "notes": ["The remaining notes are on the crystal's structure and ground state.", "A real form can lie above another if it is made at high pressure or temperature. DFT can also misrank two forms, as r²SCAN puts rutile above anatase, and hcp Co above bcc.", "r²SCAN can give a metal moments that are too large, or that the real one lacks, and can choose the wrong order."], "caution": "The crystal's structure or ground state is in some doubt; see the notes after the results.", "structure": {"cell": {"a": 6.495, "c": 3.538}, "sites": [["Nb", "3f", 0.4112, 0, 0], ["Mn", "3g", 0.7503, 0, 0.5], ["Si", "1a", 0, 0, 0], ["Si", "2d", "1/3", "2/3", 0.5]], "relaxed_in": "r²SCAN", "starting_structure": "a measured one from the Crystallography Open Database"}, "values": {"is_altermagnet": false, "largest_spin_moment_within_a_sphere_μB": 2.82}, "ground_state": {"method": "r²SCAN", "program": "dft", "energy_above_hull_meV_per_atom": 11, "magnetic_order": "antiferromagnetic"}, "notes_on_the_results": {"notes": ["In the calculated order, spins are opposed in 2/3 of the Mn–Mn pairs at 2.81 Å and in none at 3.54 Å. The real crystal's pattern can be another.", "It isn't an altermagnet, since a translation takes one spin's atoms to the other's, which makes the two spins' bands the same at every k-point. None of the orders that were searched is one.", "The remaining notes are on the crystal's structure and ground state.", "The crystal lies 11 meV per atom above another structure of this formula, one built by analogy with a form of NbFeSi, in space group Pnma.", "In its magnetic order, a distortion shifts atoms by up to 0.02 Å, which is averaged out in the structure that is given."]}}